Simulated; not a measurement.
{"formula": "Sr4N2IF", "space_group": "R-3m", "property": "relaxed structure and formation energy", "method": {"name": "r²SCAN", "program": "dft", "known_error": "On compounds other than oxides and halides in our tests, it missed measured formation enthalpies by 0.06 eV per atom and volumes by 1.6% on average. Its competing phases and elements may have used any of our builds. Put on one zero, their energies agreed within 0.13 meV per atom in nine of ten, but about one magnetic run in fifty ended in another state."}, "notes": ["A learned potential took the relaxation's first steps, and DFT finished it. No distortion of lower symmetry was looked for, except any that an order of spins or orbitals brings, so the crystal may be unstable against one.", "The values with spin–orbit coupling rest on a further run, with no atom moved. All the others leave it out.", "The hull is built from a list of measured and predicted phases of these elements, in the same method. Most of those were relaxed by a learned potential and then loosely by DFT, which in a few left the potential's cell as it was.", "A label such as Sr1 counts that element's sites, in the structure's order.", "Our list of phases has no other structure of this formula, so none was compared.", "The gap in r²SCAN is typically 20 to 30% too narrow, by our tests."], "values": {"formation_energy_eV_per_atom": -1.671, "energy_above_hull_meV_per_atom": 17, "cohesive_energy_eV_per_atom": 4.03, "band_gap_eV": 1.99, "gap_is_direct": false, "least_direct_gap_eV": 2.13, "density_g_per_cm3": 4.78, "volume_Å3_per_atom": 22.78, "magnetic_order": "none", "formation_energy_with_spin_orbit_eV_per_atom": -1.667, "band_gap_with_spin_orbit_eV": 1.97, "least_direct_gap_with_spin_orbit_eV": 2.09, "dimensions_of_bonding": 3, "is_polar": false, "nearest_neighbours_Å": {"Sr–N": 2.62, "Sr–F": 2.78, "Sr–I": 3.44}, "neighbours": {"Sr1": "3 N at 2.62 Å and 3 F at 2.78 Å [SrN₃F₃ octahedron, angles 87 to 96°]", "Sr2": "3 N at 2.62 Å and 3 I at 3.44 Å [SrN₃I₃ octahedron, angles 69 to 96°]", "N": "6 Sr at 2.62 Å", "I": "6 Sr at 3.44 Å", "F": "6 Sr at 2.78 Å"}, "shortest_distances_of_other_pairs_Å": {"Sr–Sr": 3.5}, "lowest_mixture_of_other_formulas": [{"formula": "Sr2NF", "space_group": "R-3m", "share_of_atoms": 0.5, "formation_energy_eV_per_atom": -2.072, "structure_is_by_analogy": true}, {"formula": "Sr2NI", "space_group": "R-3m", "share_of_atoms": 0.5, "formation_energy_eV_per_atom": -1.302, "structure_is_from": "the Materials Project"}], "energy_above_that_mixture_meV_per_atom": 17}, "structure": {"cell": {"a": 3.903, "c": 41.43}, "sites": [["Sr", "6c", 0, 0, 0.1272], ["Sr", "6c", 0, 0, 0.396], ["N", "6c", 0, 0, 0.2384], ["I", "3a", 0, 0, 0], ["F", "3b", 0, 0, 0.5]], "relaxed_in": "r²SCAN", "before_relaxation": {"source": "a calculated one, made by putting other elements into a structure from the Materials Project or the Crystallography Open Database and relaxing it with the learned potential PET-OMat", "space_group": "R-3m", "cell": {"a": 3.918, "c": 42.121}, "sites": [["Sr", "6c", 0, 0, 0.1263], ["Sr", "6c", 0, 0, 0.3957], ["N", "6c", 0, 0, 0.2389], ["I", "3a", 0, 0, 0], ["F", "3b", 0, 0, 0.5]]}}, "notes_on_the_results": {"notes": ["Through its 3 N and 3 F, Sr1 shares edges with 12 Sr, and corners with 6 Sr (Sr–N/F–Sr 180°). Through its 3 N and 3 I, Sr2 shares edges with 12 Sr, and corners with 6 Sr (Sr–N/I–Sr 180°).", "The formation energy is relative to fcc Sr (ferromagnetic in r²SCAN, unlike the real metal; the moments lower that metal by about 8 meV per Sr atom), N₂ molecules, solid I₂ and F₂ molecules.", "No moments survive from a start with parallel spins.", "The band gap is indirect, from the zone-boundary point k = (0, 0.5, 1) to Γ. The least direct gap lies at Γ. Here k is in the reciprocal axes of the conventional cell."]}, "run_times": {"relaxation_and_ground_state": ["r²SCAN single point, 3 runs (8 atoms): from 7 s (49 k-points) to 11 s (64 k-points, spin-polarised) on 4 vCPUs (Intel Xeon), summing to 26 s.", "r²SCAN relaxation (8 atoms, 64 k-points, 5 steps): 15 s on 4 vCPUs (Intel Xeon).", "r²SCAN single point with band energies, 2 runs (8 atoms, 64 k-points): 6 s (bands at 27 k-points) and 8 s (bands at 51 k-points) on 4 vCPUs.", "r²SCAN+SOC single point with band energies (8 atoms, 49 k-points, bands at 7 k-points): 15 s on 4 vCPUs (Intel Xeon).", "Together these used 4.7 vCPU-minutes."]}}